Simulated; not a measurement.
{"formula": "SrY5In3", "space_group": "P6_3/mcm", "property": "Bader charges", "method": {"name": "r²SCAN, with Bader's analysis of the density", "program": "our DFT code", "known_error": "In our tests on over 100 crystals, our DFT code's and VASP's mean charges of an element differed by 0.01 e in the median, and by about 0.3 e at most, in perchlorates, where our DFT code's match a calculation with all the electrons."}, "notes": ["Sites are numbered by element in the order of the structure's list, and are given only where an element's atoms differ by 0.05 e or more.", "A range is over the atoms of one site, which the magnetic order or its distortion makes unlike.", "A Bader charge is not an oxidation state: in a salt it's usually smaller, and in an alloy it also counts how the atoms share the space.", "Our own script averages the atoms' charges, and gives any maximum of the density on a bond between two like atoms of a non-metal or metalloid to those atoms.", "Electrons between the atoms, as in an electride, count as an atom's unless the density has a maximum there.", "The remaining notes are on the crystal's structure and ground state.", "r²SCAN can give a metal moments that are too large, or that the real one lacks, and can choose the wrong order."], "caution": "The crystal's structure or ground state is in some doubt; see the notes after the results.", "structure": {"cell": {"a": 9.416, "c": 6.904}, "sites": [["Sr", "2b", 0, 0, 0], ["Y", "4d", "1/3", "2/3", 0], ["Y", "6g", 0.3352, 0, 0.25], ["In", "6g", 0.6623, 0, 0.25]], "relaxed_in": "r²SCAN", "starting_structure": "a calculated one from the Alexandria database"}, "values": {"mean_charges_e": {"Sr": 1.1, "Y": 1.23, "In": -2.41}, "charges_of_unlike_sites_e": {"Y1": 1.15, "Y2": {"from": 1.26, "to": 1.31}}, "mean_basin_volumes_Å3": {"Sr": 21.2, "Y": 21.2, "In": 45.9}}, "ground_state": {"method": "r²SCAN", "program": "our DFT code", "energy_above_hull_meV_per_atom": 40, "magnetic_order": "ferromagnetic", "kind_of_order_is_decided_in_this_method": false}, "notes_on_the_results": {"notes": ["The remaining notes are on the crystal's structure and ground state.", "The magnetic order is undecided, since the lowest states are too close to rank with confidence.", "A distortion to a lower symmetry shifts atoms by up to 0.06 Å, which is averaged out in the structure that is given."]}, "run_times": {"this_property": ["Our DFT code, r²SCAN single point with Bader charges (36 atoms, 144 k-points, spin-polarised): 5.2 min on 16 vCPUs (AMD EPYC)."]}}